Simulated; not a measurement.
{"formula": "Ba2MgB6O12", "space_group": "R-3", "property": "orbital make-up of the electronic states", "method": {"name": "r²SCAN, with Löwdin's projections of the states", "program": "our DFT code", "known_error": "In our tests on 61 crystals, our DFT code and VASP agreed within 0.05 eV on a centre and 1 point on a share nine times in ten, but another choice of orbitals often changes a share by 10 to 60% of itself, and typically moves a centre by 0.1 eV, or by 0.3 for an early metal's d and 0.7 for a metal's p."}, "notes": ["Our DFT code projects the states on free atoms' orbitals, made orthogonal by Löwdin's method, and our own script averages over energy, so counts and shares are approximate.", "A shell's centre is the mean energy of the middle 80% of its filled states, over all its element's atoms, and its marks are the means around their 10% and 90% points. Its count includes its share of the bonds, so a formally empty shell has one too.", "What a shell has below the lowest energy that is counted, as in the 2s bands of N, O and F, is left out, so its count can be short.", "Energies are from the valence-band top, and states are counted down to −12 eV, or −17 for Ba 5p. A shell may have gaps between its marks, so its centre is a mean and needn't be a level. Weight in a distant band can pull a mark far out, and the centre too.", "The shares of the highest filled and the lowest empty state are means over any states that are degenerate with them. Those within 0.3 eV can differ, since a flatter band nearby can outweigh that state.", "The empty d shell of Ba is projected on for the shares, and not for the counts.", "The d shell of Ba is wide enough to take in part of the neighbours' states, so its weight in the filled states can be too high.", "These states are calculated without spin–orbit coupling, which would split Ba 5p.", "The remaining notes are on the crystal's structure and ground state.", "The gap in r²SCAN is typically 20 to 30% too narrow, by our tests."], "caution": "Some of these results are doubtful; see the notes after them.", "values": {"filled_shells": {"Ba 5p": {"electrons_per_atom": 5.9, "centre_eV": -10.06, "lower_mark_eV": -10.2, "upper_mark_eV": -8.8}, "B 2p": {"electrons_per_atom": 1.1, "centre_eV": -4.84, "lower_mark_eV": -7.6, "upper_mark_eV": -1.9}, "O 2p": {"electrons_per_atom": 5.0, "centre_eV": -2.75, "lower_mark_eV": -7.1, "upper_mark_eV": -0.6}}, "shares_within_0.3_eV_of_the_valence_band_top_percent": {"O 2p": 94, "Ba 5d": 2, "B 2p": 1, "the rest": 3}, "shares_within_0.3_eV_of_the_conduction_band_bottom_percent": {"Ba 5d": 6, "B 2p": 2, "O 2p": 2, "the rest": 89}, "shares_of_the_highest_filled_state_percent": {"O 2p": 96, "Ba 5d": 1, "the rest": 3}, "shares_of_the_lowest_empty_state_percent": {"Ba 5d": 2, "B 2p": 2, "O 2p": 1, "the rest": 96}}, "structure": {"cell": {"a": 7.079, "c": 16.611}, "sites": [["Ba", "6c", 0, 0, 0.2114], ["Mg", "3a", 0, 0, 0], ["B", "18f", 0.0564, 0.2245, 0.5884], ["O", "18f", 0.005, 0.7674, 0.0794], ["O", "18f", 0.0534, 0.2153, 0.4115]], "relaxed_in": "r²SCAN", "starting_structure": "a measured one from the Crystallography Open Database"}, "ground_state": {"method": "r²SCAN", "program": "our DFT code", "energy_above_hull_meV_per_atom": 0, "magnetic_order": "none"}, "notes_on_the_results": {"notes": ["The highest energy at which Ba 5p holds most of the states is −9.93 eV, and the next band begins 2.00 eV above that.", "The rest of the states lies in shells that aren't named, such as most elements' outer s, or in no orbital, as between the atoms. At the conduction-band bottom it is so large that the named shells are a poor description. Most metals' empty p shells aren't projected on, so their neighbours' counts and shares take in part of that weight."]}, "run_times": {"this_property": ["Our DFT code, r²SCAN single point with density of states, 2 runs (21 atoms, 5×5×5 k-mesh, 10×10×10 k-mesh for the density of states): 13 to 14 s each on 16 vCPUs (AMD EPYC).", "Of these, the runs added for the analysis of the shells used 3.7 vCPU-minutes.", "Of these, the runs added for the analysis of the band edges used 3.5 vCPU-minutes."]}}